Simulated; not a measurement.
{"formula": "Na4MgGe2Se6", "space_group": "C2", "property": "phonon spectrum", "method": {"name": "harmonic phonons by finite displacements in r²SCAN", "program": "The DFT code for the forces and phonopy 4.13 for the interpolation, with our own scripts for the force constants and sums", "known_error": "In our tests of r²SCAN on insulators without moments, the highest optical frequency at Γ, without any longitudinal shift, was typically 1.3% from the measured one (91 crystals) and the entropy at 298 K 1.2% (62), with nine in ten within about 6 and 4%, but one soft polar mode was 30% too low."}, "notes": ["The force constants are from frozen waves at 6 distinct wavevectors, on a superlattice that is at least 14 Å across.", "The LO–TO splitting is from Born charges and ε∞ found by perturbation theory with r²SCAN.", "The optical frequencies at Γ are without the shift of the longitudinal modes.", "The sums over the modes are given whether or not the crystal survives to each temperature, and leave out anharmonicity and thermal expansion.", "An instability between the calculated wavevectors could be missed, as could a weak one to a uniform strain.", "The Debye temperature is that of a Debye spectrum with the same mean frequency, and can lie far from the usual one, which rests on the sound waves.", "The dispersion's lines are in the reciprocal axes of the conventional cell, and run from Γ up to the wave that doubles the primitive cell. A point with * is interpolated, which is least sure for the lowest branches, and can make a real mode imaginary. At ζ = 0 the longitudinal modes have their shift for that direction.", "Wavevectors q are in the reciprocal axes of the conventional cell. After ≡ comes the shortest equivalent one.", "The remaining notes are on the crystal's structure and ground state.", "The gap in r²SCAN is typically 20 to 30% too narrow, by our tests."], "structure": {"cell": {"a": 7.74, "b": 11.987, "c": 7.103, "beta": 106.85}, "sites": [["Na", "2a", 0, 0, 0], ["Na", "2a", 0, 0.3093, 0], ["Na", "2a", 0, 0.6753, 0], ["Na", "2b", 0, 0.8465, 0.5], ["Mg", "2b", 0, 0.485, 0.5], ["Ge", "4c", 0.1627, 0.1617, 0.5562], ["Se", "4c", 0.2255, 0.504, 0.2507], ["Se", "4c", 0.2292, 0.6507, 0.7207], ["Se", "4c", 0.2326, 0.3313, 0.7354]], "relaxed_in": "r²SCAN", "starting_structure": "a calculated one from the Materials Project"}, "values": {"has_imaginary_modes": false, "highest_frequency_cm-1": 323, "optical_frequencies_at_gamma_cm-1": [73, 73, 78, 81, 81, 89, 91, 97, 103, 105, 112, 112, 115, 115, 121, 125, 129, 135, 140, 143, 150, 151, 158, 159, 171, 175, 183, 189, 193, 195, 222, 275, 278, 280, 298, 321], "highest_longitudinal_frequency_at_gamma_cm-1": 323, "frequencies_at_zone_boundary_cm-1": {"q = (0, 0, 1/2)": [37, 43, 63, 67, 70, 70, 77, 86, 88, 94, 95, 100, 103, 107, 107, 110, 117, 126, 126, 129, 136, 142, 142, 146, 155, 161, 167, 170, 176, 188, 191, 194, 207, 221, 277, 280, 282, 312, 321], "q = (1, 0, 0) ≡ (0, 1, 0)": [45, 52, 56, 68, 69, 70, 71, 80, 83, 84, 101, 102, 103, 105, 106, 113, 121, 125, 127, 133, 133, 143, 143, 147, 152, 161, 163, 168, 174, 183, 187, 205, 219, 243, 274, 283, 283, 296, 322], "q = (1, 0, 1/2) ≡ (0, 1, 1/2)": [48, 59, 63, 67, 68, 71, 77, 80, 84, 90, 92, 95, 101, 108, 111, 118, 120, 122, 127, 131, 136, 137, 149, 150, 152, 154, 167, 171, 171, 178, 187, 200, 215, 225, 281, 284, 286, 298, 321], "q = (1/2, 1/2, 1/2)": [49, 50, 55, 64, 65, 69, 76, 82, 85, 90, 97, 102, 106, 106, 111, 116, 117, 122, 123, 127, 136, 143, 145, 148, 152, 159, 167, 173, 179, 180, 191, 193, 208, 225, 275, 286, 292, 296, 323], "q = (1/2, 1/2, 0)": [51, 51, 52, 59, 73, 74, 81, 86, 89, 90, 95, 98, 103, 106, 109, 111, 115, 121, 123, 130, 134, 139, 148, 152, 154, 162, 167, 170, 178, 187, 191, 194, 213, 233, 279, 282, 285, 288, 322]}, "dispersion_cm-1": {"(ζ, 0, 0)": {"ζ = 0": [0, 0, 0, 73, 73, 78, 81, 81, 89, 91, 97, 103, 105, 112, 112, 115, 118, 122, 125, 129, 135, 140, 146, 150, 152, 159, 163, 173, 177, 189, 191, 193, 214, 246, 275, 278, 280, 298, 321], "ζ = 1/2*": [48, 48, 59, 64, 67, 70, 76, 82, 89, 91, 96, 100, 103, 106, 111, 113, 115, 117, 125, 134, 139, 140, 146, 150, 151, 161, 165, 170, 177, 185, 191, 198, 211, 240, 275, 280, 286, 289, 322], "ζ = 1": [45, 52, 56, 68, 69, 70, 71, 80, 83, 84, 101, 102, 103, 105, 106, 113, 121, 125, 127, 133, 133, 143, 143, 147, 152, 161, 163, 168, 174, 183, 187, 205, 219, 243, 274, 283, 283, 296, 322]}, "(0, ζ, 0)": {"ζ = 0": [0, 0, 0, 73, 73, 78, 81, 81, 89, 92, 97, 105, 107, 112, 113, 115, 116, 121, 128, 129, 136, 140, 143, 151, 155, 158, 164, 171, 175, 183, 192, 195, 219, 222, 276, 280, 295, 298, 323], "ζ = 1/2*": [27, 31, 51, 65, 70, 73, 79, 81, 87, 88, 99, 102, 105, 109, 111, 113, 118, 121, 128, 130, 135, 140, 143, 149, 155, 159, 164, 171, 177, 184, 190, 201, 219, 229, 278, 280, 291, 296, 322], "ζ = 1": [45, 52, 56, 68, 69, 70, 71, 80, 83, 84, 101, 102, 103, 105, 106, 113, 121, 125, 127, 133, 133, 143, 143, 147, 152, 161, 163, 168, 174, 183, 187, 205, 219, 243, 274, 283, 283, 296, 322]}, "(0, 0, ζ)": {"ζ = 0": [0, 0, 0, 73, 73, 78, 81, 81, 89, 91, 97, 103, 107, 112, 113, 115, 115, 125, 128, 133, 135, 140, 144, 150, 158, 159, 160, 172, 178, 189, 193, 195, 203, 222, 275, 278, 280, 312, 321], "ζ = 1/4*": [24, 27, 42, 70, 74, 75, 77, 83, 90, 93, 98, 99, 102, 108, 112, 114, 119, 124, 128, 132, 137, 140, 141, 149, 156, 160, 164, 172, 176, 189, 191, 195, 205, 222, 276, 279, 281, 312, 321], "ζ = 1/2": [37, 43, 63, 67, 70, 70, 77, 86, 88, 94, 95, 100, 103, 107, 107, 110, 117, 126, 126, 129, 136, 142, 142, 146, 155, 161, 167, 170, 176, 188, 191, 194, 207, 221, 277, 280, 282, 312, 321]}}, "density_of_states": {"bin_width_cm-1": 20, "percent_of_modes": [0, 1, 6, 11, 11, 15, 11, 10, 9, 7, 3, 2, 0, 3, 7, 1, 3]}, "mean_frequency_cm-1": 146, "mean_frequency_by_element_cm-1": {"Na": 136, "Mg": 182, "Ge": 208, "Se": 126}, "debye_temperature_of_the_mean_frequency_K": 280, "widest_gap_cm-1": 28, "branch_groups": [{"branches": 34, "range_cm-1": [0, 245], "kinetic_energy_percent": {"Se": 48, "Na": 35}}, {"branches": 4, "range_cm-1": [273, 312], "kinetic_energy_percent": {"Ge": 58, "Se": 36}}, {"branches": 1, "range_cm-1": [321, 323], "kinetic_energy_percent": {"Ge": 85, "Se": 14}}], "zero_point_energy_meV_per_atom": 27.1, "vibrational_free_energy_meV_per_atom": {"50 K": 26, "100 K": 21, "200 K": -1, "298 K": -35, "600 K": -182, "1000 K": -436}, "vibrational_entropy_J_per_K_mol_atoms": {"50 K": 4.9, "100 K": 14.2, "200 K": 28.3, "298 K": 37.5, "600 K": 54.5, "1000 K": 67.1}, "isochoric_heat_capacity_J_per_K_mol_atoms": {"50 K": 9.3, "100 K": 17.4, "200 K": 22.4, "298 K": 23.7, "600 K": 24.6, "1000 K": 24.8}, "isochoric_specific_heat_at_298_K_J_per_g_K": 0.42, "mean_on_site_force_constant_N_per_m": {"Na": 27, "Mg": 51, "Ge": 228, "Se": 95}, "rms_displacement_along_one_axis_at_298_K_Å": {"Na": 0.159, "Mg": 0.127, "Ge": 0.101, "Se": 0.117}, "rms_displacement_along_one_axis_at_0_K_Å": {"Na": 0.077, "Mg": 0.066, "Ge": 0.042, "Se": 0.047}, "rms_displacement_by_axis_at_298_K_Å": {"Na": {"a": 0.157, "b": 0.162, "c": 0.158}, "Mg": {"a": 0.123, "b": 0.121, "c": 0.135}, "Ge": {"a": 0.095, "b": 0.102, "c": 0.104}, "Se": {"a": 0.119, "b": 0.116, "c": 0.116}}}, "ground_state": {"method": "r²SCAN", "program": "dft", "energy_above_hull_meV_per_atom": 0, "magnetic_order": "none"}, "notes_on_the_results": {"notes": ["The zone's boundary is listed only where a wave doubles the cell. The softest mode there has 69% of its kinetic energy on Se and 24% on Ge, and moves the atoms mostly along b."]}, "run_times": {"this_property": ["r²SCAN single point (13 atoms, 96 k-points): 56 s on 4 vCPUs (Intel Xeon).", "r²SCAN single point, 184 runs: from 7 s (13 atoms, 96 k-points) to 54 s (26 atoms, 48 k-points) on 16 vCPUs, summing to 65 min.", "r²SCAN DFPT permittivity and Born charges with their ground state (13 atoms, 48 k-points, further k-points of its own for the field's response): 32 s on 16 vCPUs (AMD EPYC).", "phonopy, phonon spectrum and thermal properties from given force constants (13 atoms): 3 s on 4 vCPUs (AMD EPYC).", "phonopy, phonon density of states from given force constants (13 atoms): 2 s on 4 vCPUs (AMD EPYC).", "phonopy, phonon dispersion from given force constants (13 atoms): 1 s on 4 vCPUs (AMD EPYC).", "Together these used 18 vCPU-hours."]}}